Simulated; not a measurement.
{"formula": "CaGdCuTeSe2", "space_group": "Cmcm", "property": "refractive index and optical absorption", "method": {"name": "r²SCAN+rVV10 by independent particles, moved to HSE06's gap, without excitons, local fields, phonons or spin–orbit coupling", "program": "dft", "known_error": "We have no test on magnets, and in our tests on 54 other crystals with direct gaps over 1.2 eV, it missed the refractive index measured below the gap by 3% on average."}, "notes": ["In a magnet one shift for all transitions is crude, and those within an ion's own shell, which colour many such crystals, are missing. If p, d or f levels of Te form a band edge, spin–orbit coupling mixes them, which can brighten a weak or forbidden transition, though not one that parity forbids, and can shrink the spread between polarisations. r²SCAN+rVV10 misplaces the f levels of Gd, so the transitions from or to them are unreliable.", "Spin–orbit coupling, which is left out, narrows the band gap by an estimated 0.07 eV, and may move the onsets by as much.", "The onsets share the error of HSE06's gap. In our tests on 80 compounds of Cu or Ag, HSE06 missed the measured gap by 0.35 eV on average, and was usually too narrow.", "Coordinates of k are in the reciprocal axes of the conventional cell.", "The remaining notes are on the crystal's structure and ground state.", "Without spin–orbit coupling, a narrow gap in r²SCAN+rVV10 of a compound of Sb, Te, Hg or Tl can be too wide as well as too narrow.", "r²SCAN+rVV10 can choose the wrong magnetic order, or give one to a crystal that really has none."], "caution": "Some of these results are doubtful; see the notes after them.", "values": {"refractive_index_at_long_wavelengths": 2.72, "electronic_permittivity": 7.38, "refractive_index_at_589_nm": 3.04, "refractive_index_at_589_nm_by_polarisation": {"along a": 3.01, "along b": 3.0, "along c": 3.11}, "birefringence_at_long_wavelengths": 0.081, "birefringence_at_589_nm": 0.106, "abbe_number": null, "onset_of_direct_absorption_at_1_per_μm_eV": 2.21, "onset_above_band_gap_eV": 0.77, "onset_of_direct_absorption_at_10_per_μm_eV": 2.95, "direct_absorption_at_589_nm_per_μm": 0.57, "efficiency_of_an_ideal_solar_cell_0.5_μm_thick_by_direct_absorption_percent": 16.4}, "structure": {"cell": {"a": 4.055, "b": 13.561, "c": 11.159}, "sites": [["Ca", "4c", 0, 0.2192, 0.25], ["Gd", "4a", 0, 0, 0], ["Cu", "4c", 0, 0.5238, 0.25], ["Te", "4c", 0, 0.9014, 0.25], ["Se", "8f", 0, 0.3642, 0.5788]], "relaxed_in": "r²SCAN+rVV10", "starting_structure": "a calculated one from the Open Quantum Materials Database"}, "ground_state": {"method": "r²SCAN+rVV10", "program": "dft", "energy_above_hull_meV_per_atom": 47, "magnetic_order": "antiferromagnetic", "kind_of_order_is_decided_in_this_method": false}, "notes_on_the_results": {"notes": ["Every transition is moved up by 0.44 eV, which makes the least direct gap 1.43 eV, as in HSE06. That is also its band gap.", "The transition across r²SCAN+rVV10's least direct gap, at the zone-boundary point k = (0, 1, 0), is forbidden or nearly so: its Kane energy 2|p|²/m is under 0.01 eV. The first transition at that point whose mean Kane energy is 1 eV or more lies 1.82 eV higher.", "Direct absorption that is under 1 per μm, but can still matter in a thick piece, begins at the least direct gap of 1.43 eV.", "Some polarisation reaches 1 per μm at 1.69 eV, and at 2.37 eV all of them do, a spread of 0.68 eV. By axis, it is first reached at 1.69 eV along a, 2.18 eV along b and 2.37 eV along c. In between, the strongest absorption falls back to 0.98 per μm, at 2.03 eV.", "Up to 8 eV, the mean ε₂, smoothed by 0.1 eV, has a peak of 9.9 at 4.0 eV.", "Light of 589 nm lies above the direct gap, so the index there is the real part of a complex one, which we haven't tested and which can change fast with the wavelength. The mean index rises by 0.3345 from 656 to 486 nm, for an Abbe number of 6.1, which doesn't count, since the crystal absorbs at or near those wavelengths.", "Sunlight (AM1.5G) offers 31.5 mA/cm² above the band gap of 1.43 eV, of which a film 500 nm thick on a mirror, with no reflection at its front, absorbs 15.9. With only the radiative loss of a perfect absorber with that gap, a film's efficiency would be 16.4%.", "The remaining notes are on the crystal's structure and ground state.", "The magnetic order is undecided, since the lowest states are too close to rank with confidence.", "The gap depends on the order: in r²SCAN+rVV10 and on the same k-points, another state, with a net moment of 7.0 μB per formula unit, has a gap that is 0.17 eV narrower."]}, "run_times": {"this_property": ["HSE06 single point with band energies (12 atoms, 24 k-points, bands at 2 k-points, spin-polarised): 1.7 min on 16 vCPUs (Intel Xeon).", "PBEsol+U single point (12 atoms, 12 k-points, spin-polarised): 13 s on 4 vCPUs (Intel Xeon).", "HSE06 single point (12 atoms, 24 k-points, spin-polarised): 52 s on 16 vCPUs (Intel Xeon).", "r²SCAN+rVV10 single point with independent-particle optics (12 atoms, 144 k-points, 185 bands, k·p interpolation between the k-points, spin-polarised): 58 s on 16 vCPUs (AMD EPYC).", "r²SCAN+rVV10 single point with independent-particle optics (12 atoms, 144 k-points, 1 k-point for the optics, 53 empty bands, spin-polarised): 2.0 min on 16 vCPUs (Intel Xeon).", "Together these used 89 vCPU-minutes."]}}